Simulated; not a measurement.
{"material": "amorphous Ti₀.₈Sc₀.₂O₁.₆₃N₀.₁₈ on Si₃Ge", "family": "amorphous insulators on silicon, germanium and other cubic channels", "design": {"channel": "Si3Ge", "host": "Ti", "guest": "Sc", "share": 0.2, "nitrogen": 0.1}, "what": "one periodic stack of amorphous Ti₀.₈Sc₀.₂O₁.₆₃N₀.₁₈ and Si₃Ge(001), with two interfaces", "formula": "Sc9Ti35Ge24N9O86Si64", "method": "A stack is periodic, with two abrupt interfaces on Si₃Ge(001), and has no native oxide, interlayer, hydrogen or fixed charge. The insulator has just enough extra anions to take the electrons of the faces' cut bonds. The channel is an unstrained, ordered cell of eight atoms, and not a random alloy. The insulator was melted and quenched between the faces by the learned potential PET-MAD, with every mass set to 25 u, under restraints that keep the channel whole, its back bonds free of anions, the anions apart and the film unpolarised. Then r²SCAN relaxed it for up to about eight steps at one k-point, with the channel's inner planes held, and lined up the two sides by the potentials at their atoms. The insulator's edges are medians over 6 cells of the glass alone, which PET-MAD quenched and r²SCAN relaxed. They are from PBE0 with 1/ε∞ of exact exchange, in one snapshot of PET-MAD's zero-point and 300 K vibrations. The channel's edges are HSE06's at r²SCAN's lattice, with the valence edge raised as spin–orbit coupling raises r²SCAN's. The code is our DFT code, but for the channel's lattice and spin–orbit shift and the glass's ε∞, which are VASP's.", "check_against_measurements": {"summary": "This method failed its check, against internal photoemission from one group on 12 channels and photoemission from seven groups on silicon. Between channels, a change in the insulator's conduction edge over the channel's valence edge was 0.68 eV off (root mean square), where 0.5 was allowed and predicting no change gives 0.70. A change of insulator was 0.69 eV off for electrons, against 0.64, and 0.87 for holes, against 0.92. Without silica, both were about twice as far off as predicting no change. Against internal photoemission, the conduction edges of insulators other than silica lay 0.5 eV too low on silicon, on average, and 0.5 eV too high on germanium. Barriers for holes were 0.7 eV too high on average, and Al₂O₃'s and HfO₂'s on silicon 0.9 to 2.3 eV too high. Nine of the alloy channels weren't compared, SiGe among them. The channel's gap, which the barrier for electrons subtracts, is unchecked, as are the density, the permittivity and the bonds.", "properties": {}}, "caveats": ["The potential feels no long-range field, and it sets where the ions near the interface end up, and so the interface's dipole. Melting eight pairs again in r²SCAN moved their mean barriers by up to 0.7 eV, and the standard errors leave that out.", "A stack has a gap if r²SCAN gives it over 0.3 eV at its one k-point. The others are averaged in, and the mean is unsound if they are the majority.", "By our own rule, a cell is partly crystallised if its cations' strongest Bragg peak is over half a perfect crystal's. Glassy ones have 0.15 to 0.4 of it, and some lie between.", "The hybrid's gaps of these glasses can miss those of real films by about 2 eV either way. Silica's is 9.9 eV against a measured 8.9 (Afanas'ev and Stesmans, 2000)."], "against_photoemission": "This very pair wasn't compared. In the check's TiO₂ on Si, the barrier for holes is 1.13 eV above one group's measured value. Nitrogen moves the valence edge, and this design may miss by another amount.", "this_stack": {"electron_barrier_ev": null, "hole_barrier_ev": null, "r2scan_gap_at_one_k_point_ev": 0.049}, "mean_of_all_stacks": {"electron_barrier_ev": null, "hole_barrier_ev": null, "percent_with_a_gap": 30.0}, "partly_crystallised": false, "strongest_bragg_peak_of_the_cations": 0.227, "mean_atom_of_the_channel_faces": {"bonds_to_insulator_anions": 2.0, "bonds_to_insulator_cations": 0.0, "bonds_along_the_face": 0.0, "share_with_under_four_bonds": 0.0}, "largest_force_left_ev_angstrom": 0.173, "quench_ps": 13.8, "structure_from_learned_potential": {"lattice_angstrom": [[10.99, 0.0, 0.0], [0.0, 10.99, 0.0], [0.0, 0.0, 31.054]], "sites_fractional": [["Si", 0.0128, 0.0138, 0.4438], ["Si", 0.2294, 0.2097, 0.4457], ["Si", 0.0231, 0.5166, 0.4405], ["Si", 0.2229, 0.7141, 0.4445], ["Si", 0.5094, 0.025, 0.4443], ["Si", 0.7256, 0.2202, 0.4446], ["Si", 0.5205, 0.5331, 0.4447], ["Si", 0.7441, 0.718, 0.443], ["Ge", 0.1301, 0.3661, 0.4014], ["Si", 0.3745, 0.1243, 0.3976], ["Ge", 0.1208, 0.866, 0.4012], ["Si", 0.3773, 0.6302, 0.3992], ["Ge", 0.6193, 0.3731, 0.4033], ["Si", 0.8736, 0.1241, 0.4], ["Ge", 0.6228, 0.8696, 0.4046], ["Si", 0.8811, 0.6197, 0.396], ["Si", 0.9986, 0.2483, 0.3552], ["Ge", 0.2472, 0.9954, 0.3548], ["Si", 0.9982, 0.75, 0.3534], ["Ge", 0.2542, 0.4978, 0.3554], ["Si", 0.4978, 0.2524, 0.3548], ["Ge", 0.7481, 0.9961, 0.3559], ["Si", 0.4997, 0.7526, 0.355], ["Ge", 0.7479, 0.495, 0.3547], ["Si", 0.1236, 0.1264, 0.3097], ["Si", 0.3764, 0.3736, 0.3097], ["Si", 0.1236, 0.6264, 0.3097], ["Si", 0.3764, 0.8736, 0.3097], ["Si", 0.6236, 0.1264, 0.3097], ["Si", 0.8764, 0.3736, 0.3097], ["Si", 0.6236, 0.6264, 0.3097], ["Si", 0.8764, 0.8736, 0.3097], ["Si", 0.9986, 0.0014, 0.2664], ["Si", 0.2514, 0.2486, 0.2664], ["Si", 0.9986, 0.5014, 0.2664], ["Si", 0.2514, 0.7486, 0.2664], ["Si", 0.4986, 0.0014, 0.2664], ["Si", 0.7514, 0.2486, 0.2664], ["Si", 0.4986, 0.5014, 0.2664], ["Si", 0.7514, 0.7486, 0.2664], ["Ge", 0.1236, 0.3736, 0.2222], ["Si", 0.3764, 0.1264, 0.2222], ["Ge", 0.1236, 0.8736, 0.2222], ["Si", 0.3764, 0.6264, 0.2222], ["Ge", 0.6236, 0.3736, 0.2222], ["Si", 0.8764, 0.1264, 0.2222], ["Ge", 0.6236, 0.8736, 0.2222], ["Si", 0.8764, 0.6264, 0.2222], ["Si", 0.9986, 0.2486, 0.177], ["Ge", 0.2514, 0.0014, 0.177], ["Si", 0.9986, 0.7486, 0.177], ["Ge", 0.2514, 0.5014, 0.177], ["Si", 0.4986, 0.2486, 0.177], ["Ge", 0.7514, 0.0014, 0.177], ["Si", 0.4986, 0.7486, 0.177], ["Ge", 0.7514, 0.5014, 0.177], ["Si", 0.1236, 0.1264, 0.1327], ["Si", 0.3764, 0.3736, 0.1327], ["Si", 0.1236, 0.6264, 0.1327], ["Si", 0.3764, 0.8736, 0.1327], ["Si", 0.6236, 0.1264, 0.1327], ["Si", 0.8764, 0.3736, 0.1327], ["Si", 0.6236, 0.6264, 0.1327], ["Si", 0.8764, 0.8736, 0.1327], ["Si", 0.0009, 0.9985, 0.089], ["Si", 0.2552, 0.2507, 0.0902], ["Si", 0.0048, 0.4987, 0.0859], ["Si", 0.2473, 0.7466, 0.0886], ["Si", 0.5066, 0.9933, 0.0937], ["Si", 0.7537, 0.2531, 0.0861], ["Si", 0.5012, 0.5002, 0.0853], ["Si", 0.7526, 0.7423, 0.0899], ["Ge", 0.14, 0.3712, 0.0404], ["Si", 0.3917, 0.124, 0.0534], ["Ge", 0.1075, 0.8561, 0.0428], ["Si", 0.3807, 0.6398, 0.043], ["Ge", 0.6148, 0.3603, 0.0366], ["Si", 0.8956, 0.1345, 0.0436], ["Ge", 0.6206, 0.865, 0.0484], ["Si", 0.8753, 0.6265, 0.0429], ["Si", 0.0663, 0.2043, 0.9975], ["Ge", 0.2615, 0.9901, 0.0161], ["Si", 0.9434, 0.7798, 0.9924], ["Ge", 0.2795, 0.5016, 0.9954], ["Si", 0.5324, 0.1722, 0.9973], ["Ge", 0.7516, 0.0026, 0.0107], ["Si", 0.47, 0.7943, 0.9969], ["Ge", 0.7631, 0.4881, 0.9961], ["O", 0.9569, 0.7206, 0.9441], ["O", 0.0599, 0.2543, 0.9469], ["O", 0.2691, 0.9454, 0.5613], ["O", 0.747, 0.5823, 0.9484], ["O", 0.2357, 0.169, 0.5783], ["O", 0.2712, 0.4381, 0.5585], ["O", 0.8292, 0.0695, 0.6473], ["Sc", 0.2348, 0.7816, 0.6886], ["O", 0.3649, 0.6483, 0.7794], ["O", 0.188, 0.7673, 0.88], ["O", 0.7151, 0.743, 0.8822], ["Ti", 0.5541, 0.7674, 0.8951], ["Sc", 0.4384, 0.5345, 0.55], ["O", 0.5012, 0.2491, 0.862], ["O", 0.2799, 0.7835, 0.488], ["O", 0.6024, 0.643, 0.5762], ["Sc", 0.1713, 0.1926, 0.8926], ["O", 0.0626, 0.1519, 0.6479], ["O", 0.1107, 0.8073, 0.7401], ["O", 0.0172, 0.1232, 0.7942], ["Ti", 0.6945, 0.7368, 0.6102], ["Ti", 0.325, 0.0515, 0.6996], ["Ti", 0.9138, 0.3895, 0.7262], ["Ti", 0.7169, 0.4864, 0.5817], ["O", 0.5372, 0.775, 0.824], ["O", 0.5548, 0.411, 0.5723], ["O", 0.2754, 0.3491, 0.7731], ["Ti", 0.2159, 0.5552, 0.6101], ["O", 0.6187, 0.3436, 0.9239], ["Sc", 0.7944, 0.8714, 0.7269], ["O", 0.8306, 0.2755, 0.6946], ["O", 0.0579, 0.7681, 0.5388], ["O", 0.0863, 0.549, 0.7965], ["N", 0.1255, 0.6099, 0.4607], ["O", 0.8661, 0.4009, 0.7815], ["O", 0.4559, 0.5031, 0.4898], ["Ti", 0.4117, 0.0117, 0.931], ["Ti", 0.9872, 0.6055, 0.6403], ["Ti", 0.6486, 0.0532, 0.6672], ["O", 0.653, 0.8979, 0.6411], ["Sc", 0.01, 0.7192, 0.7913], ["Ti", 0.8811, 0.9239, 0.624], ["Ti", 0.3631, 0.3247, 0.8344], ["O", 0.8051, 0.5131, 0.5349], ["O", 0.8171, 0.7591, 0.4869], ["O", 0.4895, 0.0104, 0.6806], ["O", 0.638, 0.6875, 0.6673], ["Sc", 0.2676, 0.6072, 0.8923], ["O", 0.6433, 0.2654, 0.7567], ["Ti", 0.4746, 0.5956, 0.8184], ["Ti", 0.6787, 0.0756, 0.7832], ["O", 0.247, 0.1973, 0.83], ["Ti", 0.7426, 0.5621, 0.6755], ["N", 0.0152, 0.2975, 0.8615], ["N", 0.1377, 0.6799, 0.643], ["O", 0.4048, 0.4248, 0.9698], ["O", 0.7597, 0.9323, 0.7915], ["O", 0.4885, 0.1281, 0.5625], ["Ti", 0.3577, 0.0804, 0.5356], ["Ti", 0.4493, 0.3218, 0.9269], ["Sc", 0.9449, 0.4655, 0.8352], ["O", 0.1214, 0.1104, 0.4563], ["N", 0.8124, 0.6123, 0.618], ["O", 0.7538, 0.1549, 0.8287], ["O", 0.6779, 0.4361, 0.6479], ["N", 0.6353, 0.0735, 0.979], ["Ti", 0.0785, 0.9649, 0.7601], ["O", 0.7303, 0.4002, 0.8455], ["Ti", 0.8472, 0.6449, 0.9085], ["O", 0.944, 0.4343, 0.4735], ["O", 0.4488, 0.6344, 0.8795], ["O", 0.0424, 0.2814, 0.7278], ["Ti", 0.8778, 0.3643, 0.5212], ["O", 0.2817, 0.2261, 0.4971], ["Ti", 0.6718, 0.2702, 0.8753], ["O", 0.7739, 0.3214, 0.5761], ["O", 0.4871, 0.3934, 0.7052], ["Ti", 0.5171, 0.8281, 0.6884], ["Ti", 0.3268, 0.3841, 0.6937], ["Ti", 0.9499, 0.1494, 0.6877], ["O", 0.8523, 0.8932, 0.9838], ["O", 0.5128, 0.926, 0.8959], ["O", 0.4003, 0.7333, 0.669], ["O", 0.9255, 0.4928, 0.9002], ["O", 0.6082, 0.8172, 0.7373], ["O", 0.0492, 0.0557, 0.8756], ["Ti", 0.2238, 0.7904, 0.542], ["Ti", 0.9143, 0.8376, 0.5241], ["O", 0.1651, 0.0975, 0.9867], ["Ti", 0.6711, 0.4194, 0.7887], ["O", 0.8227, 0.2134, 0.902], ["O", 0.6363, 0.6227, 0.4564], ["O", 0.2153, 0.5693, 0.9493], ["O", 0.3084, 0.9072, 0.82], ["Ti", 0.1565, 0.2083, 0.7761], ["O", 0.8678, 0.3768, 0.9755], ["O", 0.9531, 0.0073, 0.7212], ["O", 0.2356, 0.5163, 0.7187], ["O", 0.0581, 0.4898, 0.6083], ["O", 0.9247, 0.5322, 0.6914], ["N", 0.3712, 0.9086, 0.9791], ["O", 0.8823, 0.8137, 0.6653], ["O", 0.8089, 0.8481, 0.5749], ["O", 0.3039, 0.3359, 0.8929], ["O", 0.8545, 0.7324, 0.7606], ["Ti", 0.6362, 0.3277, 0.6996], ["O", 0.5326, 0.7395, 0.9533], ["O", 0.3083, 0.4978, 0.8369], ["O", 0.3041, 0.6658, 0.5704], ["O", 0.61, 0.2101, 0.6515], ["O", 0.0573, 0.8867, 0.815], ["O", 0.523, 0.0273, 0.7916], ["O", 0.9575, 0.9657, 0.4903], ["O", 0.7162, 0.4667, 0.727], ["Sc", 0.6089, 0.249, 0.5867], ["O", 0.4271, 0.0086, 0.4881], ["Ti", 0.4417, 0.8818, 0.7873], ["O", 0.3138, 0.2164, 0.6876], ["Ti", 0.1598, 0.0432, 0.6148], ["Sc", 0.7313, 0.7457, 0.8122], ["Ti", 0.9361, 0.1545, 0.8486], ["O", 0.0268, 0.9535, 0.5986], ["N", 0.2093, 0.0707, 0.7492], ["Ti", 0.1813, 0.9157, 0.8587], ["Ti", 0.243, 0.5201, 0.7763], ["O", 0.8928, 0.6533, 0.8408], ["O", 0.0319, 0.3064, 0.5393], ["O", 0.6207, 0.1187, 0.4562], ["O", 0.7774, 0.26, 0.4914], ["O", 0.2708, 0.025, 0.8991], ["O", 0.3734, 0.8838, 0.7314], ["O", 0.5019, 0.4219, 0.8058], ["N", 0.429, 0.1746, 0.9542], ["Ti", 0.1921, 0.301, 0.5444], ["N", 0.234, 0.9651, 0.6602], ["Ti", 0.9249, 0.3328, 0.9226], ["O", 0.7082, 0.0494, 0.7212], ["O", 0.6436, 0.5873, 0.7971], ["O", 0.3138, 0.455, 0.6417]]}, "structure_after_r2scan": {"lattice_angstrom": [[10.99, 0.0, 0.0], [0.0, 10.99, 0.0], [0.0, 0.0, 31.054]], "sites_fractional": [["Si", 0.0085, 0.0196, 0.4419], ["Si", 0.2265, 0.212, 0.4457], ["Si", 0.0233, 0.5204, 0.4411], ["Si", 0.2233, 0.7195, 0.4438], ["Si", 0.5088, 0.0299, 0.4449], ["Si", 0.7263, 0.221, 0.4432], ["Si", 0.5141, 0.5353, 0.4434], ["Si", 0.7369, 0.7185, 0.4407], ["Ge", 0.1283, 0.3684, 0.4016], ["Si", 0.3731, 0.1269, 0.3983], ["Ge", 0.1178, 0.8692, 0.4014], ["Si", 0.3751, 0.6335, 0.3982], ["Ge", 0.6166, 0.3743, 0.4037], ["Si", 0.8719, 0.1275, 0.3981], ["Ge", 0.619, 0.8732, 0.4043], ["Si", 0.8785, 0.6198, 0.3965], ["Si", 1.0, 0.2498, 0.3545], ["Ge", 0.2472, 0.9965, 0.3548], ["Si", 0.997, 0.7491, 0.3535], ["Ge", 0.2534, 0.4985, 0.3551], ["Si", 0.4974, 0.2521, 0.3547], ["Ge", 0.7473, 0.9968, 0.3552], ["Si", 0.4994, 0.7531, 0.3543], ["Ge", 0.7471, 0.4951, 0.3545], ["Si", 0.1236, 0.1264, 0.3097], ["Si", 0.3764, 0.3736, 0.3097], ["Si", 0.1236, 0.6264, 0.3097], ["Si", 0.3764, 0.8736, 0.3097], ["Si", 0.6236, 0.1264, 0.3097], ["Si", 0.8764, 0.3736, 0.3097], ["Si", 0.6236, 0.6264, 0.3097], ["Si", 0.8764, 0.8736, 0.3097], ["Si", 0.9986, 0.0014, 0.2664], ["Si", 0.2514, 0.2486, 0.2664], ["Si", 0.9986, 0.5014, 0.2664], ["Si", 0.2514, 0.7486, 0.2664], ["Si", 0.4986, 0.0014, 0.2664], ["Si", 0.7514, 0.2486, 0.2664], ["Si", 0.4986, 0.5014, 0.2664], ["Si", 0.7514, 0.7486, 0.2664], ["Ge", 0.1236, 0.3736, 0.2222], ["Si", 0.3764, 0.1264, 0.2222], ["Ge", 0.1236, 0.8736, 0.2222], ["Si", 0.3764, 0.6264, 0.2222], ["Ge", 0.6236, 0.3736, 0.2222], ["Si", 0.8764, 0.1264, 0.2222], ["Ge", 0.6236, 0.8736, 0.2222], ["Si", 0.8764, 0.6264, 0.2222], ["Si", 0.9986, 0.2486, 0.177], ["Ge", 0.2514, 0.0014, 0.177], ["Si", 0.9986, 0.7486, 0.177], ["Ge", 0.2514, 0.5014, 0.177], ["Si", 0.4986, 0.2486, 0.177], ["Ge", 0.7514, 0.0014, 0.177], ["Si", 0.4986, 0.7486, 0.177], ["Ge", 0.7514, 0.5014, 0.177], ["Si", 0.1236, 0.1264, 0.1327], ["Si", 0.3764, 0.3736, 0.1327], ["Si", 0.1236, 0.6264, 0.1327], ["Si", 0.3764, 0.8736, 0.1327], ["Si", 0.6236, 0.1264, 0.1327], ["Si", 0.8764, 0.3736, 0.1327], ["Si", 0.6236, 0.6264, 0.1327], ["Si", 0.8764, 0.8736, 0.1327], ["Si", 0.9996, 0.9999, 0.089], ["Si", 0.2537, 0.2538, 0.0899], ["Si", 0.0035, 0.5003, 0.086], ["Si", 0.2448, 0.7488, 0.0886], ["Si", 0.503, 0.9966, 0.0939], ["Si", 0.7539, 0.2548, 0.0857], ["Si", 0.4995, 0.502, 0.0854], ["Si", 0.7495, 0.7446, 0.0901], ["Ge", 0.1378, 0.3761, 0.0395], ["Si", 0.3894, 0.1275, 0.0527], ["Ge", 0.105, 0.8586, 0.0422], ["Si", 0.3802, 0.6455, 0.0427], ["Ge", 0.6104, 0.3614, 0.0362], ["Si", 0.894, 0.1351, 0.0433], ["Ge", 0.6202, 0.8713, 0.0485], ["Si", 0.8739, 0.6292, 0.0434], ["Si", 0.0612, 0.2103, 0.9974], ["Ge", 0.2559, 0.9964, 0.0169], ["Si", 0.94, 0.7819, 0.9935], ["Ge", 0.2751, 0.5106, 0.9956], ["Si", 0.5313, 0.1746, 0.9969], ["Ge", 0.7499, 0.0066, 0.0101], ["Si", 0.4677, 0.8037, 0.9981], ["Ge", 0.7569, 0.495, 0.9978], ["O", 0.9573, 0.7225, 0.9449], ["O", 0.0506, 0.2599, 0.946], ["O", 0.2606, 0.9558, 0.5603], ["O", 0.7411, 0.5919, 0.9499], ["O", 0.2307, 0.1776, 0.5797], ["O", 0.2563, 0.4438, 0.5612], ["O", 0.8077, 0.0772, 0.6401], ["Sc", 0.2355, 0.7456, 0.7001], ["O", 0.3594, 0.6709, 0.7835], ["O", 0.1727, 0.7784, 0.8771], ["O", 0.7125, 0.7578, 0.884], ["Ti", 0.5516, 0.7822, 0.8971], ["Sc", 0.4156, 0.5459, 0.5472], ["O", 0.4975, 0.2562, 0.8554], ["O", 0.2803, 0.7877, 0.4879], ["O", 0.5778, 0.6543, 0.5698], ["Sc", 0.1623, 0.2064, 0.8909], ["O", 0.0465, 0.1589, 0.6487], ["O", 0.1058, 0.8148, 0.7435], ["O", 0.0053, 0.1472, 0.7885], ["Ti", 0.6718, 0.7421, 0.6053], ["Ti", 0.3114, 0.0515, 0.7006], ["Ti", 0.9318, 0.4073, 0.7224], ["Ti", 0.6969, 0.5001, 0.5735], ["O", 0.5349, 0.7914, 0.8242], ["O", 0.5342, 0.4224, 0.5688], ["O", 0.2767, 0.3708, 0.7717], ["Ti", 0.1815, 0.564, 0.6101], ["O", 0.6115, 0.3596, 0.9181], ["Sc", 0.7861, 0.8759, 0.7265], ["O", 0.8469, 0.2857, 0.6971], ["O", 0.0499, 0.7803, 0.5364], ["O", 0.0831, 0.5627, 0.8009], ["N", 0.1261, 0.6153, 0.4596], ["O", 0.8602, 0.4321, 0.7735], ["O", 0.4426, 0.5094, 0.4878], ["Ti", 0.4005, 0.0207, 0.931], ["Ti", 0.9636, 0.6461, 0.6409], ["Ti", 0.6313, 0.0594, 0.6666], ["O", 0.6406, 0.9041, 0.6394], ["Sc", 0.008, 0.7341, 0.796], ["Ti", 0.867, 0.9284, 0.6181], ["Ti", 0.3617, 0.3367, 0.833], ["O", 0.7827, 0.5165, 0.5266], ["O", 0.8108, 0.7619, 0.4843], ["O", 0.477, 0.0121, 0.6808], ["O", 0.6174, 0.6903, 0.6612], ["Sc", 0.2613, 0.623, 0.8922], ["O", 0.625, 0.2809, 0.7528], ["Ti", 0.4735, 0.6121, 0.8203], ["Ti", 0.6676, 0.0849, 0.78], ["O", 0.2396, 0.2144, 0.8274], ["Ti", 0.7201, 0.5618, 0.6692], ["N", 0.0077, 0.3095, 0.8588], ["N", 0.1237, 0.6841, 0.6495], ["O", 0.3998, 0.4315, 0.9698], ["O", 0.7471, 0.942, 0.7891], ["O", 0.4819, 0.1405, 0.5647], ["Ti", 0.3549, 0.0887, 0.5363], ["Ti", 0.4444, 0.3325, 0.927], ["Sc", 0.9279, 0.4776, 0.8338], ["O", 0.1186, 0.1126, 0.4557], ["N", 0.7853, 0.6186, 0.6114], ["O", 0.7459, 0.1642, 0.824], ["O", 0.6535, 0.4331, 0.6438], ["N", 0.637, 0.0815, 0.9777], ["Ti", 0.0663, 0.9744, 0.7587], ["O", 0.733, 0.4058, 0.8399], ["Ti", 0.8412, 0.6538, 0.9104], ["O", 0.9537, 0.4386, 0.4771], ["O", 0.444, 0.6527, 0.8804], ["O", 0.0801, 0.3357, 0.729], ["Ti", 0.8717, 0.3687, 0.521], ["O", 0.2736, 0.2304, 0.498], ["Ti", 0.6656, 0.282, 0.8708], ["O", 0.7574, 0.3349, 0.5735], ["O", 0.443, 0.4112, 0.6993], ["Ti", 0.5085, 0.831, 0.6858], ["Ti", 0.2776, 0.3855, 0.6993], ["Ti", 0.9177, 0.1406, 0.6811], ["O", 0.8478, 0.8931, 0.9832], ["O", 0.5048, 0.9395, 0.8962], ["O", 0.3897, 0.7367, 0.6676], ["O", 0.9113, 0.4984, 0.8995], ["O", 0.6077, 0.8194, 0.7323], ["O", 0.0405, 0.0715, 0.8726], ["Ti", 0.2155, 0.8009, 0.5406], ["Ti", 0.9053, 0.845, 0.5205], ["O", 0.1615, 0.1048, 0.9866], ["Ti", 0.6633, 0.4355, 0.7833], ["O", 0.8143, 0.2221, 0.8981], ["O", 0.6294, 0.6249, 0.4554], ["O", 0.2126, 0.5765, 0.9482], ["O", 0.2991, 0.9204, 0.8207], ["Ti", 0.1508, 0.2211, 0.7743], ["O", 0.8554, 0.3815, 0.9741], ["O", 0.9414, 0.0059, 0.7175], ["O", 0.2317, 0.5621, 0.7226], ["O", 0.0226, 0.5425, 0.5985], ["O", 0.9015, 0.5447, 0.6858], ["N", 0.3676, 0.9165, 0.9789], ["O", 0.8777, 0.8097, 0.6581], ["O", 0.7957, 0.8568, 0.5703], ["O", 0.3025, 0.3405, 0.8919], ["O", 0.8552, 0.7491, 0.7632], ["Ti", 0.5917, 0.3507, 0.6981], ["O", 0.5327, 0.7516, 0.9544], ["O", 0.3067, 0.5109, 0.8389], ["O", 0.2806, 0.6743, 0.5718], ["O", 0.5891, 0.2163, 0.6544], ["O", 0.0447, 0.9077, 0.815], ["O", 0.5124, 0.0343, 0.7874], ["O", 0.9463, 0.975, 0.488], ["O", 0.6744, 0.4891, 0.7232], ["Sc", 0.5942, 0.2687, 0.5901], ["O", 0.4273, 0.016, 0.4894], ["Ti", 0.4301, 0.8881, 0.7883], ["O", 0.2978, 0.2195, 0.6928], ["Ti", 0.1495, 0.0537, 0.615], ["Sc", 0.7291, 0.7587, 0.8144], ["Ti", 0.9274, 0.1693, 0.8461], ["O", 0.0134, 0.9619, 0.5973], ["N", 0.1983, 0.0751, 0.7504], ["Ti", 0.1707, 0.9306, 0.8586], ["Ti", 0.2385, 0.5375, 0.7802], ["O", 0.8868, 0.6649, 0.8425], ["O", 0.0214, 0.3077, 0.5452], ["O", 0.6228, 0.1201, 0.4568], ["O", 0.7868, 0.2596, 0.489], ["O", 0.2579, 0.0379, 0.8987], ["O", 0.365, 0.8835, 0.7321], ["O", 0.4971, 0.442, 0.8044], ["N", 0.4309, 0.1821, 0.9526], ["Ti", 0.1818, 0.3052, 0.5457], ["N", 0.2223, 0.9774, 0.6594], ["Ti", 0.9141, 0.34, 0.9224], ["O", 0.7069, 0.0597, 0.7183], ["O", 0.6418, 0.6031, 0.7996], ["O", 0.2293, 0.4419, 0.648]]}, "definitions": "The barrier for holes is the channel's valence edge less the insulator's, and that for electrons is the insulator's conduction edge less the channel's. By our own rule, the glass's valence edge passes over one filled level for every 20 anions, which in oxides usually puts it 0.2 to 0.7 eV under the highest, and with nitrogen can put it further. Its conduction edge passes over up to as many empty levels that are spread over fewer than ten atoms.", "notes_on_the_results": {"why_null": "Most of this design's stacks have no gap, so charge can cross their interfaces and pin the line-up. The mean barriers are left null, as are those of each stack with no gap."}, "run_times": ["r²SCAN and HSE06 on the channel's crystal in our DFT code (8 atoms): 120 s on 16 vCPUs (Intel Xeon).", "melt, quench and vibrations of the glass with PET-MAD, 6 runs (112 atoms): 1,209 to 1,561 s each on 4 vCPUs (Intel Xeon).", "r²SCAN relaxation of the glass in our DFT code, 6 runs (112 atoms): 250 to 831 s each on 16 vCPUs (AMD EPYC, Intel Xeon).", "levels of the glass in our DFT code, once with HSE06 and twice with dielectric-dependent PBE0, 6 runs (112 atoms): 545 to 1,407 s each on 16 vCPUs (AMD EPYC, Intel Xeon).", "melt and quench of the insulator on the channel with PET-MAD, 10 runs (227 atoms): 478 to 1,334 s each on 16 vCPUs (AMD EPYC, Intel Xeon).", "r²SCAN relaxation of the stack in our DFT code, 10 runs (227 atoms): 184 to 626 s each on 16 vCPUs (AMD EPYC, Intel Xeon)."]}